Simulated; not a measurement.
{"formula": "Sc2Ge2O7", "space_group": "Fd-3m", "property": "large polarons", "method": {"name": "r²SCAN, by Fröhlich's model and Feynman's solution of it, from the band masses, the Born charges and the vibrations at Γ", "program": "dft", "known_error": "In our tests on six simple semiconductors and halides, the electrons' coupling lay within 20% of the value that follows from measurements in five (listed by Devreese, arXiv:cond-mat/0004497) and was half of it in CuCl (whose measured phonon we took from memory), and holes, edges of d or f bands and compounds of Pb, Bi or Po weren't tested."}, "notes": ["Masses are in electron masses, at the polar phonons' energy from each band edge, and α is the Fröhlich coupling. The model leaves out short-range forces, which can trap a carrier whatever its α.", "Here k is in the reciprocal vectors of the cell that is given.", "The remaining notes are on the crystal's structure and ground state.", "The gap in r²SCAN is typically 20 to 30% too narrow, by our tests."], "caution": "Some of these results are doubtful; see the notes after them.", "structure": {"origin_choice": 2, "cell": {"a": 9.607}, "sites": [["Sc", "16c", 0, 0, 0], ["Ge", "16d", 0.5, 0.5, 0.5], ["O", "8a", 0.125, 0.125, 0.125], ["O", "48f", 0.4181, 0.125, 0.125]], "relaxed_in": "r²SCAN", "starting_structure": "a calculated one from the Materials Project"}, "values": {"electron_frohlich_coupling": null, "electron_polaron_binding_meV": null, "electron_polaron_mass_m_e": null, "hole_frohlich_coupling": null, "hole_polaron_binding_meV": null, "hole_polaron_mass_m_e": null, "mean_longitudinal_polar_phonon_meV": null}, "ground_state": {"method": "r²SCAN", "program": "dft", "energy_above_hull_meV_per_atom": 0, "magnetic_order": "none"}, "notes_on_the_results": {"notes": ["A vibration at Γ is imaginary, at 23i cm⁻¹, so the crystal would distort. That vibration's kinetic energy is 97% Sc.", "ε∞ is 4.40. What follows is for the undistorted crystal, and leaves out any vibration that stays imaginary with the long wave's own field. By the others, 1/ε∞ − 1/ε₀, as a mean over directions, is 0.192. The longitudinal polar modes that screen most lie between 30 and 96 meV. One mean stands for them only roughly. Of all this, only ε∞ counts as a value.", "Electrons, at a point near k = (0.7, 0, 0): the conductivity mass is 2.0, and α uses ⟨√m⟩² = 2.1. Summed over the polar modes, α is 3.94, and with a mean phonon of 71 meV the length √(ħ/2mω) is 5.1 Å. The polaron is bound by 294 meV, and its mass is 5.3. So heavy a carrier, with so short a length, may really be a small polaron, which this model doesn't describe. None of these numbers for the electrons counts as a value, since the crystal would distort.", "Holes, at a point near k = (0.67, 0.67, 0): the conductivity mass is 0.54, and α uses ⟨√m⟩² = 2.8. Summed over the polar modes, α is 4.59, and with a mean phonon of 71 meV the length √(ħ/2mω) is 4.4 Å. That is only a few atomic spacings, so the model's values are rough, and the carrier may well trap itself and hop. The polaron is bound by 346 meV, and its mass is 1.3. With the band's anisotropy, the coupling is taken to add to the polaron's mass as α = 3.78 would in a round band. By direction and band, the masses run from about 1.0 to 21 or more, so one mass stands for them only roughly. None of these numbers for the holes counts as a value, since the crystal would distort, and since in some directions their band turns back short of the energy at which its mass is fitted, which can make the conductivity mass several times too light, and since in r²SCAN another valley at X, or a flat stretch of the band, lies within 0.05 eV of their edge, and the model leaves that out."]}, "run_times": {"this_property": ["r²SCAN DFPT Γ-point phonons, permittivity and Born charges with their ground state (22 atoms, 4×4×4 k-mesh, further k-points of its own for the field's response): 1.7 min on 4 vCPUs (AMD EPYC 9R45).", "r²SCAN single point with band energies, 2 runs (22 atoms, 4×4×4 k-mesh): 7 s (bands at 50 k-points) and 10 s (bands at 99 k-points) on 16 vCPUs (AMD EPYC).", "r²SCAN single point with band energies, 4 runs (22 atoms, 4×4×4 k-mesh): from 6 s (bands at 1 k-point) to 8 s (bands at 5 k-points) on 4 vCPUs (AMD EPYC), summing to 29 s.", "Together these used 13 vCPU-minutes."]}}